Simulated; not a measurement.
{"formula": "CdZn4S5", "space_group": "P3m1", "property": "electric field gradients and quadrupole couplings", "method": {"name": "r²SCAN", "program": "dft", "known_error": "In our tests on 74 crystals, 83 quadrupole couplings of various elements lay typically 10% from the measured ones, and within 25% four times in five, though small ones can be far off."}, "notes": ["The gradients are for atoms at rest. Vzz is the tensor's principal value of largest size. A coupling is the size of eQVzz/h, for the isotope's tabulated quadrupole moment Q (Stone, IAEA, INDC(NDS)-0833, 2021). A site's number counts its element's sites in the structure's order.", "The remaining notes are on the crystal's structure and ground state.", "The gap in r²SCAN is typically 20 to 30% too narrow, by our tests."], "values": {"sites": {"Cd1": {"Vzz_1e21_V_per_m2": -0.8, "asymmetry": 0.0}, "Cd2": {"Vzz_1e21_V_per_m2": -0.75, "asymmetry": 0.0}, "Zn1": {"Vzz_1e21_V_per_m2": -0.51, "asymmetry": 0.0, "Vzz_axis": "along c (towards a neighbouring S)", "isotope": "67Zn", "quadrupole_coupling_size_MHz": 1.51, "highest_NQR_line_MHz": 0.454}, "Zn2": {"Vzz_1e21_V_per_m2": -0.52, "asymmetry": 0.0, "Vzz_axis": "along c (towards a neighbouring S)", "isotope": "67Zn", "quadrupole_coupling_size_MHz": 1.54, "highest_NQR_line_MHz": 0.461}, "Zn3": {"Vzz_1e21_V_per_m2": -0.55, "asymmetry": 0.0, "Vzz_axis": "along c (towards a neighbouring S)", "isotope": "67Zn", "quadrupole_coupling_size_MHz": 1.63, "highest_NQR_line_MHz": 0.488}, "Zn4": {"Vzz_1e21_V_per_m2": -0.06, "asymmetry": 0.0, "Vzz_axis": "along c (towards a neighbouring S)", "isotope": "67Zn", "quadrupole_coupling_size_MHz": 0.178, "highest_NQR_line_MHz": 0.053}, "Zn5": {"Vzz_1e21_V_per_m2": -0.64, "asymmetry": 0.0, "Vzz_axis": "along c (towards a neighbouring S)", "isotope": "67Zn", "quadrupole_coupling_size_MHz": 1.88, "highest_NQR_line_MHz": 0.565}, "Zn6": {"Vzz_1e21_V_per_m2": -0.52, "asymmetry": 0.0, "Vzz_axis": "along c (towards a neighbouring S)", "isotope": "67Zn", "quadrupole_coupling_size_MHz": 1.54, "highest_NQR_line_MHz": 0.461}, "Zn7": {"Vzz_1e21_V_per_m2": -0.52, "asymmetry": 0.0, "Vzz_axis": "along c (towards a neighbouring S)", "isotope": "67Zn", "quadrupole_coupling_size_MHz": 1.54, "highest_NQR_line_MHz": 0.462}, "Zn8": {"Vzz_1e21_V_per_m2": 0.062, "asymmetry": 0.0, "Vzz_axis": "along c (towards a neighbouring S)", "isotope": "67Zn", "quadrupole_coupling_size_MHz": 0.183, "highest_NQR_line_MHz": 0.055}, "S1": {"Vzz_1e21_V_per_m2": 0.086, "asymmetry": 0.0, "isotope": "33S", "quadrupole_coupling_size_MHz": 0.145, "highest_NQR_line_MHz": 0.073}, "S2": {"Vzz_1e21_V_per_m2": 0.134, "asymmetry": 0.0, "isotope": "33S", "quadrupole_coupling_size_MHz": 0.225, "highest_NQR_line_MHz": 0.112}, "S3": {"Vzz_1e21_V_per_m2": -0.22, "asymmetry": 0.0, "isotope": "33S", "quadrupole_coupling_size_MHz": 0.373, "highest_NQR_line_MHz": 0.187}, "S4": {"Vzz_1e21_V_per_m2": -0.22, "asymmetry": 0.0, "isotope": "33S", "quadrupole_coupling_size_MHz": 0.375, "highest_NQR_line_MHz": 0.187}, "S5": {"Vzz_1e21_V_per_m2": -0.26, "asymmetry": 0.0, "isotope": "33S", "quadrupole_coupling_size_MHz": 0.444, "highest_NQR_line_MHz": 0.222}, "S6": {"Vzz_1e21_V_per_m2": 4.32, "asymmetry": 0.0, "isotope": "33S", "quadrupole_coupling_size_MHz": 7.25, "highest_NQR_line_MHz": 3.62}, "S7": {"Vzz_1e21_V_per_m2": -0.21, "asymmetry": 0.0, "isotope": "33S", "quadrupole_coupling_size_MHz": 0.355, "highest_NQR_line_MHz": 0.177}, "S8": {"Vzz_1e21_V_per_m2": -0.22, "asymmetry": 0.0, "isotope": "33S", "quadrupole_coupling_size_MHz": 0.377, "highest_NQR_line_MHz": 0.188}, "S9": {"Vzz_1e21_V_per_m2": -0.22, "asymmetry": 0.0, "isotope": "33S", "quadrupole_coupling_size_MHz": 0.363, "highest_NQR_line_MHz": 0.181}, "S10": {"Vzz_1e21_V_per_m2": 4.31, "asymmetry": 0.0, "isotope": "33S", "quadrupole_coupling_size_MHz": 7.23, "highest_NQR_line_MHz": 3.62}}}, "structure": {"cell": {"a": 3.863, "c": 31.97}, "sites": [["Cd", "1a", 0, 0, 0], ["Cd", "1a", 0, 0, 0.2094], ["Zn", "1a", 0, 0, 0.4092], ["Zn", "1a", 0, 0, 0.6029], ["Zn", "1a", 0, 0, 0.7966], ["Zn", "1b", "1/3", "2/3", 0.1027], ["Zn", "1b", "1/3", "2/3", 0.3124], ["Zn", "1b", "1/3", "2/3", 0.5061], ["Zn", "1b", "1/3", "2/3", 0.6998], ["Zn", "1b", "1/3", "2/3", 0.8932], ["S", "1a", 0, 0, 0.0791], ["S", "1a", 0, 0, 0.2885], ["S", "1a", 0, 0, 0.4823], ["S", "1a", 0, 0, 0.676], ["S", "1a", 0, 0, 0.8697], ["S", "1b", "1/3", "2/3", 0.1754], ["S", "1b", "1/3", "2/3", 0.3854], ["S", "1b", "1/3", "2/3", 0.5791], ["S", "1b", "1/3", "2/3", 0.7728], ["S", "1b", "1/3", "2/3", 0.966]], "relaxed_in": "r²SCAN", "starting_structure": "a calculated one from the Materials Project"}, "ground_state": {"method": "r²SCAN", "program": "dft", "energy_above_hull_meV_per_atom": 23, "magnetic_order": "none"}, "run_times": {"this_property": ["r²SCAN single point with electric field gradients (20 atoms, 144 k-points): 47 s on 4 vCPUs (Intel Xeon)."]}}